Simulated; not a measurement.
{"formula": "In3Bi", "space_group": "P4/mmm", "property": "plasma frequency and Fermi velocity", "method": {"name": "r²SCAN+rVV10", "program": "The DFT code and BoltzTraP2 26.3.1", "known_error": "In our tests on 28 metals, its plasma frequencies missed the measured ones by 13% in the median and were mostly too high, most of all in the magnets Fe and FeSn, at 1.7 and 2.6 times the measured."}, "notes": ["BoltzTraP2 interpolated the bands from 2925 irreducible k-points. The sums over the Fermi surface are at 300 K, without spin–orbit coupling. The plasma frequency is Drude's, unscreened. All electrons are taken to have one mean free path λ, which isn't calculated. Correlations that make electrons heavier are left out."], "caution": "The crystal's structure or ground state is in some doubt; see the notes after the results.", "structure": {"cell": {"a": 4.812, "c": 4.78}, "sites": [["In", "1a", 0, 0, 0], ["In", "2e", 0, 0.5, 0.5], ["Bi", "1c", 0.5, 0.5, 0]], "relaxed_in": "r²SCAN+rVV10", "starting_structure": "a calculated one from the Alexandria database"}, "values": {"plasma_frequency_eV": 7.89, "rms_fermi_velocity_1e5_m_per_s": 11.3, "resistivity_times_mean_free_path_1e-16_ohm_m2": 9.51, "lowest_plasma_frequency_eV": 7.84, "highest_plasma_frequency_eV": 8.01, "resistivity_times_mean_free_path_along_best_axis_1e-16_ohm_m2": 9.36, "resistivity_times_mean_free_path_along_worst_axis_1e-16_ohm_m2": 9.58}, "ground_state": {"method": "r²SCAN+rVV10", "program": "dft", "energy_above_hull_meV_per_atom": 60, "magnetic_order": "none"}, "notes_on_the_results": {"notes": ["The plasma frequency is 7.84 eV in the ab plane and 8.01 along c, with a root mean square of 7.89. On their own k-mesh, these sums have 0.52 states per eV and atom at the Fermi level.", "The resistivity times λ is 9.58 × 10⁻¹⁶ Ω m² in the ab plane and 9.36 along c, with a harmonic mean of 9.51.", "The remaining notes are on the crystal's structure and ground state.", "The crystal's structure is within 0.1 Å of space group Pm-3m.", "Another structure of this formula, one built by analogy with a form of Tl₃Bi, in space group P6_3/mmc, lies 9 meV per atom below the crystal."]}, "run_times": {"this_property": ["r²SCAN+rVV10 single point with band energies, 6 runs (4 atoms, 392 k-points): from 8 s (bands at 75 k-points) to 17 s (bands at 320 k-points) on 4 vCPUs, summing to 78 s.", "r²SCAN+rVV10 single point with band energies, 3 runs (4 atoms, 392 k-points): from 7 s (bands at 448 k-points) to 16 s (bands at 2,925 k-points) on 16 vCPUs (AMD EPYC), summing to 33 s.", "BoltzTraP2, band interpolation and Boltzmann transport, 5 runs (4 atoms, 4 bands): from 8 s (75 irreducible k-points) to 73 s (2,925 irreducible k-points) on 4 vCPUs (AMD EPYC), summing to 1.9 min.", "Together these used 22 vCPU-minutes."]}}